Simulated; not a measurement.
{"molecule": "Nb(NtBu)(OH)2", "what": "The cross section and rate for the ionisation of (tert-butylimido)dihydroxoniobium by electrons, with its polarisability, in the gas", "formula": "C4H11NNbO2", "ligands": {"NtBu": "tert-butylimido", "OH": "hydroxo"}, "about": "Each species is calculated as one molecule in vacuum, in its lowest form found. Molecules are chosen to fill series, and some have never been made.", "series": ["The ions of M(NtBu)(OH)2, in the gas", "The ions of Nb(NtBu)X2, in the gas", "The ions of Nb(NtBu)(OH)ₙ, in the gas"], "method": {"structure": "The lowest form found of the neutral, a doublet, from starts that the learned potential OrbMol-v2 proposed. It was relaxed in ωB97X-D3(BJ), in PySCF.", "cross_section": "The binary-encounter-Bethe (BEB) model of Kim and Rudd (Phys. Rev. A 50, 3954), a formula with no fitted constant, on the binding and kinetic energies of Hartree–Fock orbitals from PySCF 2.15.1. Those are in def2-TZVP. The level with the largest share (95%) of the orbital that ωB97X-D3(BJ)'s ion lacks is moved to ωB97M-V's vertical ionisation energy, as is any that lies above that, and the others keep Hartree–Fock's energies, which are often too deep. The rates depend strongly on those levels, so they're rougher than the peak. It's the total over all the ions that a collision gives, but leaves out excitation followed by autoionisation. Orbitals of like energies are listed together. Atoms beyond Ne have that basis uncontracted, and SBKJC core potentials, after Huo and Kim (Chem. Phys. Lett. 319, 576). Ionisation from those cores is left out.", "on_G₀W₀'s_levels": "The same sum, on ωB97X-D3(BJ)'s orbitals in that basis, with their binding energies from PySCF's G₀W₀ (density-fitted, by analytic continuation), and with no level moved. Each estimates a band of the photoelectron spectrum, without spin–orbit coupling, though beyond about 20 eV a real band often breaks up into satellites. Levels that DFT puts deeper than 40 eV only keep DFT's energies, and are marked so. A level's make-up is Löwdin's, in the free atoms' orbitals. Each spin has levels of its own, which only roughly stand for the ion's multiplets.", "dipole_and_polarisability": "ωB97M-V without its VV10 term, in PySCF, with all electrons in x2c-TZVPPall and diffuse functions. The polarisability is the electronic part alone, from the dipole in small static fields."}, "checks_against_measurements": ["On 1 measured peak cross section of a transition metal's compound, BEB on Hartree–Fock's levels is off by 0.30 Å² (2.0%), but that is too few to judge. BEB on G₀W₀'s levels is off by 9.7%.", "The rates, and the cross sections away from the peak, aren't checked.", "On 23 measured first photoelectron bands of transition metals' compounds (mostly closed shells), G₀W₀ is off by a mean of 0.25 eV (2.6%) and at most 0.7 eV, which passes the limit of 5% that was set beforehand. Their deeper levels aren't checked.", "On 16 measured polarisabilities (of hydrides, halides, three metallocenes and OsO4), ωB97M-V is off by a mean of 0.31 Å³ (3.6%), which passes the limit of 6% that was set beforehand, as do its trends. It had no case like this one, so this counts as unchecked."], "vertical_ionisation_energy_eV": {"ωB97M-V": 7.15, "PBE0-D3(BJ)": 7.12, "r²SCAN-D4": 7.07, "B2GP-PLYP-D3(BJ)": 7.0}, "Hartree–Fock_orbitals_[binding_eV,kinetic_eV,electrons]": [[8.9, 36.6, 1, "moved to the ionisation energy"], [9.7, 40.4, 2], [10.4, 43.7, 1], [10.7, 43.1, 1], [12.9, 34.0, 3], [13.1, 35.3, 1], [13.2, 60.7, 2], [13.3, 47.4, 3], [13.6, 54.3, 2], [13.8, 28.4, 2], [13.9, 55.8, 1], [14.5, 52.4, 2], [14.7, 27.1, 4], [16.3, 27.0, 4], [16.6, 33.7, 2], [18.3, 52.9, 4], [19.7, 41.9, 2], [25.2, 34.7, 4], [25.9, 47.7, 1], [26.6, 47.8, 1], [31.1, 42.2, 2], [34.9, 74.4, 4], [44.9, 46.8, 1], [46.6, 44.9, 2], [47.8, 45.0, 3], [76.1, 30.9, 2], [305.4, 435.9, 8], [422.5, 602.0, 2], [558.9, 794.4, 4]], "BEB_cross_section_Å²": {"8 eV": 0.113, "10 eV": 0.42, "12 eV": 1.04, "15 eV": 2.64, "20 eV": 6.9, "30 eV": 13.3, "50 eV": 18.8, "70 eV": 20.3, "100 eV": 20.1, "200 eV": 16.3, "500 eV": 9.78, "1000 eV": 5.98}, "its_peak": {"eV": 80, "Å²": 20.4}, "BEB_rate_coefficient_for_Maxwellian_electrons_m³_per_s": {"kT = 2 eV": {"value": 6.6e-16, "with_the_methods'_highest_and_lowest_ionisation_energies": [6.6e-16, 7e-16]}, "kT = 3 eV": {"value": 4.3e-15, "with_the_methods'_highest_and_lowest_ionisation_energies": [4.3e-15, 4.5e-15]}, "kT = 5 eV": {"value": 2.6e-14, "with_the_methods'_highest_and_lowest_ionisation_energies": [2.6e-14, 2.6e-14]}, "kT = 10 eV": {"value": 1.3e-13, "with_the_methods'_highest_and_lowest_ionisation_energies": [1.3e-13, 1.4e-13]}}, "on_G₀W₀'s_levels": {"G₀W₀_levels_[binding_eV,kinetic_eV,electrons,make-up]": [[7.2, 34.6, 1, "65% Nb 4d, 26% Nb 5s"], [9.1, 44.7, 2, "59% N 2p"], [9.4, 43.2, 2, "50% N 2p, 24% Nb 4d"], [11.5, 62.7, 2, "98% O 2p"], [11.8, 52.3, 2, "70% O 2p"], [12.1, 35.7, 2, "60% C 2p, 26% H 1s"], [12.1, 42.7, 4, "39% C 2p, 21% O 2p"], [12.2, 55.3, 2, "83% O 2p"], [12.9, 49.9, 2, "56% O 2p"], [13.1, 29.1, 2, "57% C 2p, 42% H 1s"], [13.8, 27.5, 4, "58% C 2p, 34% H 1s"], [15.1, 27.6, 4, "65% C 2p, 24% H 1s"], [15.2, 35.6, 2, "44% C 2p"], [16.6, 54.2, 4, "65% O 2p"], [17.5, 42.8, 2, "29% C 2p, 21% H 1s"], [22.3, 35.6, 4, "48% C 2s, 32% H 1s"], [22.5, 48.4, 2, "33% N 2s, 23% C 2s"], [26.4, 42.2, 2, "49% C 2s, 20% N 2s"], [29.9, 75.2, 4, "74% O 2s"], [40.9, 46.3, 1, "99% Nb 4p", "DFT's"], [42.0, 44.9, 5, "94% Nb 4p", "DFT's"], [66.9, 31.0, 2, "96% Nb 4s", "DFT's"], [279.5, 435.5, 8, "99% C 1s", "DFT's"], [391.3, 601.3, 2, "100% N 1s", "DFT's"], [522.7, 793.8, 4, "100% O 1s", "DFT's"]], "BEB_cross_section_Å²": {"8 eV": 0.102, "10 eV": 0.565, "12 eV": 1.38, "15 eV": 4.0, "20 eV": 9.18, "30 eV": 16.3, "50 eV": 22.2, "70 eV": 23.6, "100 eV": 23.1, "200 eV": 18.6, "500 eV": 11.0, "1000 eV": 6.7}, "its_peak": {"eV": 76, "Å²": 23.7}, "BEB_rate_coefficient_for_Maxwellian_electrons_m³_per_s": {"kT = 2 eV": 8.9e-16, "kT = 3 eV": 5.9e-15, "kT = 5 eV": 3.5e-14, "kT = 10 eV": 1.7e-13}, "agreement": "Its first level, at 7.24 eV, is 1% above ωB97M-V's vertical ionisation energy. Its peak is 16% above that on Hartree–Fock's levels, and its rate at kT = 3 eV is 37% above theirs."}, "in_ωB97M-V": {"dipole_moment_D": 1.04, "mean_polarisability_Å³": 17.0}, "atoms_in_ωB97X-D3(BJ)_Å": "Nb 0.000 0.000 0.000; C 0.823 3.899 -0.055; C -0.377 3.112 -0.599; C -1.669 3.563 0.097; C -0.496 3.307 -2.118; N -0.166 1.710 -0.318; H 0.703 4.977 -0.249; H 0.920 3.747 1.031; H 1.753 3.559 -0.535; H -2.526 2.978 -0.270; H -1.867 4.631 -0.095; H -1.589 3.413 1.185; H 0.423 2.965 -2.619; H -1.343 2.722 -2.512; H -0.658 4.368 -2.369; O -0.515 -0.597 1.748; H -0.892 -0.251 2.559; O 0.223 -1.131 -1.532; H 0.248 -1.065 -2.489", "run_times": ["ωB97X-D3(BJ) relaxations of a neutral species, with its vibrations, and its single points in four functionals and with spin–orbit coupling, and its ions at that structure, its Hartree–Fock orbitals and its dipole in small fields, in PySCF (19 atoms): 1,521 s on 8 vCPUs (AMD EPYC).", "ωB97X-D3(BJ) single points of a neutral and its cation, with the neutral's Hartree–Fock orbitals and G0W0 levels, in PySCF (19 atoms): 262 s on 8 vCPUs (AMD EPYC)."]}